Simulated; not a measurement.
{"formula": "KAg(NO3)2", "space_group": "P2_1/c", "property": "Bader charges", "method": {"name": "r²SCAN, with Bader's analysis of the density", "program": "our DFT code", "known_error": "In our tests on over 100 crystals, our DFT code's and VASP's mean charges of an element differed by 0.01 e in the median, and by about 0.3 e at most, in perchlorates, where our DFT code's match a calculation with all the electrons."}, "notes": ["A Bader charge is not an oxidation state: in a salt it's usually smaller, and in an alloy it also counts how the atoms share the space.", "Our own script averages the atoms' charges, and gives any maximum of the density on a bond between two like atoms of a non-metal or metalloid to those atoms.", "The remaining notes are on the crystal's structure and ground state.", "r²SCAN puts Cu's and Ag's filled d levels too high, so such a compound's gap is typically 0.8 to 1.5 eV too narrow, and can close."], "structure": {"cell": {"a": 8.128, "b": 4.94, "c": 13.762, "beta": 96.55}, "sites": [["K", "4e", 0.2388, 0.0482, 0.4362], ["Ag", "4e", 0.3002, 0.5829, 0.2203], ["N", "4e", 0.0569, 0.1385, 0.165], ["N", "4e", 0.4368, 0.0454, 0.1003], ["O", "4e", 0.0787, 0.5219, 0.3531], ["O", "4e", 0.0795, 0.1362, 0.6244], ["O", "4e", 0.1711, 0.0407, 0.2234], ["O", "4e", 0.3249, 0.534, 0.5379], ["O", "4e", 0.4749, 0.2096, 0.6075], ["O", "4e", 0.4871, 0.1244, 0.8414]], "relaxed_in": "r²SCAN", "starting_structure": "a measured one from the Crystallography Open Database"}, "values": {"mean_charges_e": {"K": 0.91, "Ag": 0.78, "N": 0.89, "O": -0.58}, "mean_basin_volumes_Å3": {"K": 19.6, "Ag": 18.9, "N": 5.4, "O": 14.3}}, "ground_state": {"method": "r²SCAN", "program": "our DFT code", "energy_above_hull_meV_per_atom": 0, "magnetic_order": "none"}, "run_times": {"this_property": ["Our DFT code, r²SCAN single point with Bader charges (40 atoms, 80 k-points): 19 s on 16 vCPUs (AMD EPYC)."]}}